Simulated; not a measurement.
{"formula": "Nb4Rh5In", "space_group": "P4/mmm", "property": "Bader charges", "method": {"name": "r²SCAN, with Bader's analysis of the density", "program": "our DFT code", "known_error": "In our tests on over 100 crystals, our DFT code's and VASP's mean charges of an element differed by 0.01 e in the median, and by about 0.3 e at most, in perchlorates, where our DFT code's match a calculation with all the electrons."}, "notes": ["Sites are numbered by element in the order of the structure's list, and are given only where an element's atoms differ by 0.05 e or more.", "A Bader charge is not an oxidation state: in a salt it's usually smaller, and in an alloy it also counts how the atoms share the space.", "Our own script averages the atoms' charges, and gives any maximum of the density on a bond between two like atoms of a non-metal or metalloid to those atoms.", "Electrons between the atoms, as in an electride, count as an atom's unless the density has a maximum there."], "values": {"mean_charges_e": {"Nb": 1.08, "Rh": -0.97, "In": 0.54}, "charges_of_unlike_sites_e": {"Nb1": 1.05, "Nb2": 1.11, "Rh1": -1.06, "Rh2": -1.06, "Rh3": -0.85}, "mean_basin_volumes_Å3": {"Nb": 13.6, "Rh": 17.8, "In": 15.0}}, "structure": {"cell": {"a": 2.891, "c": 18.926}, "sites": [["Nb", "2g", 0, 0, 0.1002], ["Nb", "2g", 0, 0, 0.3007], ["Rh", "1c", 0.5, 0.5, 0], ["Rh", "2h", 0.5, 0.5, 0.2006], ["Rh", "2h", 0.5, 0.5, 0.398], ["In", "1b", 0, 0, 0.5]], "relaxed_in": "r²SCAN", "starting_structure": "a calculated one from the Alexandria database"}, "ground_state": {"method": "r²SCAN", "program": "our DFT code", "energy_above_hull_meV_per_atom": 23, "magnetic_order": "none"}, "run_times": {"this_property": ["Our DFT code, r²SCAN single point with Bader charges (10 atoms, 576 k-points): 28 s on 4 vCPUs (AMD EPYC)."]}}